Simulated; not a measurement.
{"formula": "Rb2KBP2", "space_group": "C2/c", "property": "spin–orbit splittings at the band edges", "method": {"name": "r²SCAN with spin–orbit coupling", "program": "dft", "known_error": "In our tests on 11 semiconductors with no atom heavier than tellurium, r²SCAN's split-off energies were typically 5% under the measured ones (in Carrier and Wei, arXiv:cond-mat/0403409), while its gaps are usually too narrow, and its spin splittings have had only one test against measurement (Sakano et al., arXiv:1205.3005)."}, "notes": ["The bands, and so the gap, were made self-consistent with spin–orbit coupling, with no atom moved.", "The crystal has an inversion, which with time reversal keeps every level twofold, so no band's spins are split.", "Coordinates of k are in the reciprocal axes of the conventional cell.", "The remaining notes are on the crystal's structure and ground state.", "The gap in r²SCAN+rVV10 is typically 20 to 30% too narrow, by our tests."], "values": {"r²SCAN_gap_without_the_coupling_eV": 1.97, "r²SCAN_gap_with_the_coupling_eV": 1.97, "valence_top_at": "zone-boundary point k = (0, 1, 0)", "conduction_bottom_at": "near k = (0.61, 0, −0.41)", "valence_spin_splitting_meV": 0, "valence_spin_splitting_coefficient_α_eV_Å": 0, "conduction_spin_splitting_meV": 0, "conduction_spin_splitting_coefficient_α_eV_Å": 0}, "structure": {"cell": {"a": 9.28, "b": 9.192, "c": 9.252, "beta": 111.08}, "sites": [["Rb", "8f", 0.2036, 0.0507, 0.4836], ["K", "4e", 0, 0.6512, 0.25], ["B", "4e", 0, 0.2875, 0.25], ["P", "8f", 0.1241, 0.2835, 0.1426]], "relaxed_in": "r²SCAN+rVV10", "starting_structure": "a calculated one, made by putting other elements into a structure from the Materials Project or the Crystallography Open Database and relaxing it with the learned potential PET-OMat"}, "ground_state": {"method": "r²SCAN+rVV10", "program": "dft", "energy_above_hull_meV_per_atom": 9, "magnetic_order": "none"}, "notes_on_the_results": {"notes": ["Without the coupling, neither edge is a threefold level that lies clear of the other bands, so no split-off energy is given."]}, "run_times": {"this_property": ["r²SCAN single point, 2 runs (12 atoms): 10 s (30 k-points) and 18 s (96 k-points) on 4 vCPUs (Intel Xeon).", "r²SCAN single point with band energies (12 atoms, 30 k-points, bands at 73 k-points): 10 s on 16 vCPUs (Intel Xeon).", "r²SCAN single point with band energies, 2 runs (12 atoms, 30 k-points): 12 s (bands at 16 k-points) and 13 s (bands at 15 k-points) on 4 vCPUs (Intel Xeon).", "r²SCAN+SOC single point with band energies (12 atoms, 30 k-points, with a search for the band edges over many further k-points): 16 s on 16 vCPUs (Intel Xeon).", "Together these used 10 vCPU-minutes."]}}